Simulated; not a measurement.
{"formula": "Cs2RuI2F4", "space_group": "C2/m", "property": "effective masses", "method": {"name": "r²SCAN+rVV10 without spin–orbit coupling or phonons, as the bare bands' conductivity masses, averaged over each edge's carriers at 300 K", "program": "The DFT code and BoltzTraP2 26.3.1"}, "notes": ["A carrier's mass is the harmonic mean over directions.", "The distance to the next band is the least at one k-point, among the states within 0.1 eV of the edge.", "A density-of-states mass is that of one band with both spins which would hold as many carriers.", "Spin–orbit coupling on its heavy atoms can change the masses markedly.", "The moments are held in their order, which a real crystal may have lost at 300 K. Another order, even of nearly the same energy, can halve or double a heavy mass.", "Coordinates of k are in the reciprocal axes of the conventional cell.", "The remaining notes are on the crystal's structure and ground state.", "Without a U, the gap in r²SCAN+rVV10 of a compound with moments on an open d shell can be several times too narrow.", "The magnetic orders were compared without spin–orbit coupling, which is strong on Ru, and can change which is lowest.", "r²SCAN+rVV10 can choose the wrong magnetic order, or give one to a crystal that really has none."], "caution": "Some of these results are doubtful; see the notes after them.", "values": {"electron_mass_mₑ": 9.0, "electron_masses_by_direction_mₑ": {"at 19° from the normal to the ab plane": 4.8, "along b": 12, "at 19° from a": 25}, "electron_density_of_states_mass_mₑ": 6.6, "effective_density_of_conduction_states_at_300_K_per_cm3": 4.2e+20, "conduction_bottom_at": "Γ", "distance_to_the_next_conduction_band_of_its_spin_eV": 0.33, "distance_to_the_conduction_bottom_of_the_other_spin_eV": 0.7, "hole_mass_mₑ": 2.2, "hole_masses_by_direction_mₑ": {"at 23° from [101]": 1.5, "along b": 1.7, "at 5° from [10−1]": 8.0}, "hole_density_of_states_mass_mₑ": 1.6, "effective_density_of_valence_states_at_300_K_per_cm3": 4.9e+19, "valence_top_at": "zone-boundary point k = (1, 0, 0)", "distance_to_the_next_valence_band_of_its_spin_eV": 0.91, "distance_to_the_valence_top_of_the_other_spin_eV": 0.45}, "structure": {"cell": {"a": 11.62, "b": 7.25, "c": 7.734, "beta": 130.35}, "sites": [["Cs", "4i", 0.2602, 0, 0.8301], ["Ru", "2a", 0, 0, 0], ["I", "4i", 0.2965, 0, 0.3712], ["F", "8j", 0.0395, 0.1845, 0.8639]], "relaxed_in": "r²SCAN+rVV10", "starting_structure": "a calculated one from the Alexandria database"}, "ground_state": {"method": "r²SCAN+rVV10", "program": "dft", "energy_above_hull_meV_per_atom": 56, "magnetic_order": "ferromagnetic", "kind_of_order_is_decided_in_this_method": false}, "notes_on_the_results": {"notes": ["The gap of these bands, 0.37 eV, is well under HSE06's, 1.63, so their edges may be other states than the real ones, or have other shapes.", "The remaining notes are on the crystal's structure and ground state.", "The crystal's relaxation began in space group I4/mmm with 9 atoms in the primitive cell, and didn't keep that symmetry.", "The magnetic order is undecided, since an order that lay near or below parallel spins in rougher runs has no final run on this structure."], "on_the_method": {"known_error": "We have no test on magnets or on bands as narrow as its electrons', whose masses depend strongly on the functional, and whose real carriers often hop as small polarons."}}, "run_times": {"this_property": ["r²SCAN+rVV10 single point with band energies, 5 runs (9 atoms, 160 k-points, spin-polarised): from 9 s (bands at 68 k-points) to 21 s (bands at 320 k-points) on 16 vCPUs (AMD EPYC), summing to 81 s.", "BoltzTraP2, band interpolation and Boltzmann transport (9 atoms, 4 bands, 381 irreducible k-points): 4 s on 4 vCPUs (AMD EPYC).", "Together these used 22 vCPU-minutes."]}}